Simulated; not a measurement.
{"formula": "TlBiMn2Cl8", "space_group": "P-1", "property": "relaxed structure and formation energy", "method": {"name": "r²SCAN+U+rVV10 (U = 1.7 eV on Mn)", "program": "dft", "known_error": "On oxides and halides with a U in our tests, it missed measured formation enthalpies by 0.03 eV per atom and volumes by 2% on average. Its competing phases and elements may have used any of our builds. Put on one zero, their energies agreed within 0.13 meV per atom in nine of ten, but about one magnetic run in fifty ended in another state."}, "notes": ["A learned potential took the relaxation's first steps, and DFT finished it. No distortion of lower symmetry was looked for, except any that an order of spins or orbitals brings, so the crystal may be unstable against one.", "The values with spin–orbit coupling rest on a further run, with no atom moved and the spins started along c. All the others leave it out. In our tests on four compounds of Pb, formation energies lay 0.12 eV per atom below measured enthalpies on average without the coupling, and 0.03 below with it.", "The hull is built from a list of measured and predicted phases of these elements, in the same method. Most of those were relaxed by a learned potential and then loosely by DFT, which in a few left the potential's cell as it was.", "The energies of the metals with a U, and of O₂, F₂ and Cl₂, each have a shift that is fitted to measured formation enthalpies.", "A label such as Cl1 counts that element's sites, in the structure's order.", "Our list of phases has no other structure of this formula, so none was compared.", "Its gap is called direct or indirect in the zone of the magnetic cell, which is twice as large as the crystal's primitive cell and folds its bands.", "In our tests on five chlorides and bromides, the gap in r²SCAN with a U was up to 1.5 eV too narrow.", "With spin–orbit coupling a gap in r²SCAN+U+rVV10 is usually too narrow, so it needn't be nearer the real one than the gap without.", "r²SCAN+U+rVV10 can choose the wrong magnetic order, or give one to a crystal that really has none."], "values": {"formation_energy_eV_per_atom": -1.328, "energy_above_hull_meV_per_atom": 83, "band_gap_eV": 3.34, "gap_is_direct": false, "least_direct_gap_eV": 3.4, "density_g_per_cm3": 4.04, "volume_Å3_per_atom": 27.65, "magnetic_order": "antiferromagnetic", "kind_of_order_is_decided_in_this_method": true, "net_moment_μB_per_formula_unit": 0.0, "formation_energy_with_spin_orbit_eV_per_atom": -1.275, "band_gap_with_spin_orbit_eV": 2.47, "dimensions_of_bonding": 3, "is_polar": false, "nearest_neighbours_Å": {"Mn–Cl": 2.42, "Bi–Cl": 2.7, "Tl–Cl": 3.08}, "neighbours": {"Tl": "6 Cl (2 at 3.08, 2 at 3.20 and 2 at 3.25 Å)", "Bi": "6 Cl (2 at 2.70, 2 at 2.71 and 2 at 2.75 Å) [BiCl₆ octahedron]", "Mn": "5 Cl at 2.42 to 2.55 Å", "Cl1 and Cl2": "1 Mn at 2.47 to 2.49 Å, 1 Bi at 2.70 to 2.75 Å (Mn–Cl–Bi 129 to 151°) and 1 Tl at 3.08 to 3.25 Å", "Cl3": "1 Mn at 2.48 Å and 1 Bi at 2.71 Å (Mn–Cl–Bi 119°)", "Cl4": "2 Mn at 2.42 and 2.55 Å (97° apart) and 1 Tl at 3.20 Å"}, "shortest_distances_of_other_pairs_Å": {"Mn–Mn": 3.73}, "lowest_mixture_of_other_formulas": [{"formula": "MnCl2", "space_group": "R-3m", "share_of_atoms": 0.5, "formation_energy_eV_per_atom": -1.635, "structure_is_from": "the Materials Project"}, {"formula": "Tl2BiCl5", "space_group": "Pnma", "share_of_atoms": 0.333, "formation_energy_eV_per_atom": -1.206, "structure_is_from": "Alexandria"}, {"formula": "BiCl3", "space_group": "Cmc2_1", "share_of_atoms": 0.167, "formation_energy_eV_per_atom": -1.146, "structure_is_from": "our own calculations"}], "energy_above_that_mixture_meV_per_atom": 83}, "structure": {"cell": {"a": 6.273, "b": 6.317, "c": 8.729, "alpha": 77.55, "beta": 80.75, "gamma": 82.58}, "sites": [["Tl", "1a", 0, 0, 0], ["Bi", "1b", 0, 0, 0.5], ["Mn", "2i", 0.4745, 0.4556, 0.2202], ["Cl", "2i", 0.1476, 0.688, 0.7425], ["Cl", "2i", 0.2305, 0.7749, 0.2872], ["Cl", "2i", 0.3287, 0.2473, 0.482], ["Cl", "2i", 0.3828, 0.2741, 0.0253]], "relaxed_in": "r²SCAN+U+rVV10 (U = 1.7 eV on Mn)", "before_relaxation": {"source": "a calculated one from the Alexandria database", "space_group": "P-1", "cell": {"a": 6.533, "b": 6.544, "c": 9.051, "alpha": 78.05, "beta": 78.69, "gamma": 78.35}, "sites": [["Tl", "1a", 0, 0, 0], ["Bi", "1b", 0, 0, 0.5], ["Mn", "2i", 0.4561, 0.4504, 0.2134], ["Cl", "2i", 0.19, 0.7256, 0.7298], ["Cl", "2i", 0.255, 0.792, 0.2767], ["Cl", "2i", 0.288, 0.2624, 0.4569], ["Cl", "2i", 0.3453, 0.3217, 0.0177]]}}, "notes_on_the_results": {"notes": ["Through its 6 Cl, Tl shares edges with 2 Bi, and corners with 8 Mn. Through its 6 Cl, Bi shares edges with 2 Tl, and corners with 6 Mn. Through its 5 Cl, Mn shares an edge with 1 Mn, and corners with 4 Tl and 3 Bi.", "The formation energy is relative to hcp Tl, rhombohedral Bi, Mn's fitted energy and Cl₂'s fitted energy.", "Occupations of the d shells' natural orbitals, out of 1 for each spin, with U = 1.7 eV on Mn: Mn, majority 1.00 × 3, 0.99 × 2 and minority 0.10, 0.07, 0.04, 0.03, 0.02."]}, "run_times": {"relaxation_and_ground_state": ["The learned potential PET-OMat, first guess at the structure, which DFT may not use (12 atoms): 11 s on 4 vCPUs (AMD EPYC).", "r²SCAN+U+rVV10 single point, 15 runs (spin-polarised): from 4 s to 18 s (both of those: 24 atoms, 12 k-points, light settings) on 16 vCPUs, summing to 2.8 min.", "r²SCAN+U+rVV10 single point, 7 runs (12 atoms, 24 k-points, spin-polarised, light settings): 23 to 34 s each on 4 vCPUs (Intel Xeon), summing to 3.0 min.", "r²SCAN+U+rVV10 relaxation, 6 runs (spin-polarised): from 12 s (12 atoms, 32 k-points, 9 steps) to 54 s (12 atoms, 144 k-points, 2 steps) on 16 vCPUs, summing to 2.6 min.", "r²SCAN+U+rVV10 single point with band energies, 4 runs (24 atoms, spin-polarised): from 8 s (12 k-points, bands at 14 k-points) to 2.4 min (72 k-points, bands at 75 k-points) on 16 vCPUs, summing to 4.6 min.", "r²SCAN+U+rVV10+SOC single point with band energies, 2 runs (24 atoms, 12 k-points): 27 s (with a search for the band edges over many further k-points) and 75 s (bands at 14 k-points) on 16 vCPUs.", "Together these used 3.3 vCPU-hours."]}}